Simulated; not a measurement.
{"formula": "Cr4Ir5Zn", "space_group": "P4/mmm", "property": "altermagnetism and spin splitting", "method": {"name": "r²SCAN", "program": "dft", "known_error": "Its classing of a given order agreed with a second analysis for all 137 antiferromagnets in our tests, so it is as sure as the calculated order and structure."}, "notes": ["The values leave out spin–orbit coupling.", "The remaining notes are on the crystal's structure and ground state.", "r²SCAN puts the magnetic metals Cr, Fe and Co too low in energy beside many of their compounds, so one that has been made can seem unstable, most of all where that element is among its competing phases.", "r²SCAN can give a metal moments that are too large, or that the real one lacks, and can choose the wrong order.", "r²SCAN's large moments on Cr made several metals' volumes over 5% too large in our tests."], "values": {"is_altermagnet": false, "largest_spin_moment_within_a_sphere_μB": 2.63}, "structure": {"cell": {"a": 2.736, "c": 18.165}, "sites": [["Cr", "2g", 0, 0, 0.1006], ["Cr", "2g", 0, 0, 0.3029], ["Ir", "1c", 0.5, 0.5, 0], ["Ir", "2h", 0.5, 0.5, 0.2013], ["Ir", "2h", 0.5, 0.5, 0.3987], ["Zn", "1b", 0, 0, 0.5]], "relaxed_in": "r²SCAN", "starting_structure": "a calculated one from the Alexandria database"}, "ground_state": {"method": "r²SCAN", "program": "dft", "energy_above_hull_meV_per_atom": 17, "magnetic_order": "antiferromagnetic"}, "notes_on_the_results": {"notes": ["In the calculated order, spins are opposed in all of the Cr1–Cr1 pairs at 2.74 Å and in all of the Cr2–Cr2 pairs at 2.74 Å. An element's sites are numbered as they come in the structure. The real crystal's pattern can be another.", "It isn't an altermagnet, since a translation takes one spin's atoms to the other's, which makes the two spins' bands the same at every k-point. None of the orders that were searched is one."]}}